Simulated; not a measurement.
{"formula": "Ag3(PO4)2", "space_group": "P-1", "property": "relaxed structure and formation energy", "method": {"name": "r²SCAN", "program": "dft", "known_error": "On oxides and halides in our tests, it missed measured formation enthalpies by 0.07 eV per atom and volumes by 1% on average. Its competing phases and elements may have used any of our builds. Put on one zero, their energies agreed within 0.13 meV per atom in nine of ten, but about one magnetic run in fifty ended in another state."}, "notes": ["The hull is built from a list of measured and predicted phases of these elements, in the same method. Most of those were relaxed by a learned potential and then loosely by DFT, which in a few left the potential's cell as it was.", "In our tests the cohesive energies of 22 transition metals missed by 0.4 eV per atom on average, and a compound carries its elements' errors in proportion.", "A label such as Ag1 counts that element's sites, in the structure's order.", "The formation energy is relative to fcc Ag, black P (measured enthalpies usually start from red P or else from white P, which lies higher) and O₂ molecules.", "Without a U, r²SCAN can turn an insulating oxide or halide with moments into a metal.", "r²SCAN can give a metal moments that are too large, or that the real one lacks, and can choose the wrong order."], "caution": "Some of these results are doubtful; see the notes after them.", "values": {"formation_energy_eV_per_atom": -1.366, "energy_above_hull_meV_per_atom": 24, "cohesive_energy_eV_per_atom": 4.3, "band_gap_eV": 0.0, "states_at_fermi_level_per_eV_per_atom": 0.09, "unenhanced_sommerfeld_coefficient_mJ_per_K2_per_mol_of_atoms": 0.22, "density_g_per_cm3": 5.0, "volume_Å3_per_atom": 13.13, "magnetic_order": "antiferromagnetic", "kind_of_order_is_decided_in_this_method": false, "net_moment_μB_per_formula_unit": 0.0, "dimensions_of_bonding": 3, "is_polar": false, "nearest_neighbours_Å": {"P–O": 1.51, "Ag–O": 2.1}, "neighbours": {"Ag1": "4 O (2 at 2.10 and 2 at 2.12 Å) [AgO₄ square]", "Ag2": "6 O (5 at 2.14 to 2.44 and 1 at 2.94 Å) [2 more O at 3.42 to 3.48 Å]", "P": "4 O at 1.51 to 1.58 Å", "O1": "1 P at 1.51 Å and 2 Ag at 2.27 and 2.94 Å", "O2 and O4": "1 P at 1.56 to 1.58 Å and 2 Ag at 2.10 to 2.30 Å", "O3": "1 P at 1.54 Å and 2 Ag at 2.12 and 2.44 Å"}, "shortest_distances_of_other_pairs_Å": {"Ag–P": 3.17, "Ag–Ag": 3.43}, "lowest_mixture_of_other_formulas": [{"formula": "Ag3P2O7", "space_group": "C2/c", "share_of_atoms": 0.923, "formation_energy_eV_per_atom": -1.503, "structure_is_from": "OQMD"}, {"formula": "O2", "space_group": "C2/m", "share_of_atoms": 0.077, "formation_energy_eV_per_atom": -0.028, "structure_is_from": "the Materials Project"}], "energy_above_that_mixture_meV_per_atom": 24}, "structure": {"cell": {"a": 4.988, "b": 5.794, "c": 6.541, "alpha": 75.61, "beta": 85.4, "gamma": 68.77}, "sites": [["Ag", "1a", 0, 0, 0], ["Ag", "2i", 0.2953, 0.2545, 0.3114], ["P", "2i", 0.3688, 0.337, 0.7815], ["O", "2i", 0.1933, 0.6094, 0.677], ["O", "2i", 0.239, 0.2332, -0.003], ["O", "2i", 0.3273, 0.675, 0.1716], ["O", "2i", 0.3719, 0.1512, 0.6449]], "relaxed_in": "r²SCAN", "before_relaxation": {"source": "a calculated one from the Open Quantum Materials Database", "space_group": "P-1", "cell": {"a": 4.993, "b": 5.612, "c": 6.58, "alpha": 72.12, "beta": 84.06, "gamma": 68.83}, "sites": [["Ag", "1a", 0, 0, 0], ["Ag", "2i", 0.2837, 0.2445, 0.322], ["P", "2i", 0.3605, 0.3558, 0.7787], ["O", "2i", 0.2015, 0.6494, 0.6676], ["O", "2i", 0.229, 0.2445, 0.0019], ["O", "2i", 0.3293, 0.6662, 0.1791], ["O", "2i", 0.3425, 0.164, 0.658]]}}, "notes_on_the_results": {"notes": ["DFT reaches this structure both by itself and after a learned potential has taken the relaxation's first steps. No distortion of lower symmetry was looked for, except any that an order of spins or orbitals brings, so the crystal may be unstable against one.", "The states at the Fermi level are averaged over about 0.1 eV. Its bands overlap so little that this average may be what gives it most of them, so they and the Sommerfeld coefficient are only rough.", "Through its 4 O, Ag1 shares corners with 4 Ag (Ag–O–Ag 110 to 126°) and 4 P. Through its 6 O, Ag2 shares edges with 1 Ag and 1 P, and corners with 4 Ag (Ag–O–Ag 110 to 146°) and 4 P. Through its 4 O, P shares an edge with 1 Ag, and corners with 6 Ag.", "Another structure of this formula, one built by analogy with a form of Cr₃P₂O₈, in space group P2_1/c, lies 3 meV per atom below the crystal, which counts as a tie, and has nearly the same volume.", "The magnetic order is undecided, since the lowest states are too close to rank with confidence.", "Any gap is under 0.05 eV, as the valence and conduction bands touch or nearly do. They are at most 0.02 eV apart."]}, "run_times": {"relaxation_and_ground_state": ["The learned potential PET-MAD, first guess at the structure, which DFT may not use (13 atoms): 13 s on 4 vCPUs (AMD EPYC).", "r²SCAN single point, 2 runs (13 atoms, 60 k-points, spin-polarised): 18 to 19 s each on 4 vCPUs (AMD EPYC).", "r²SCAN single point, 17 runs: from 8 s (13 atoms, 168 k-points, light settings) to 76 s (26 atoms, 270 k-points, spin-polarised) on 16 vCPUs (AMD EPYC), summing to 5.7 min.", "r²SCAN relaxation, 4 runs (spin-polarised): from 15 s (13 atoms, 100 k-points, 2 steps) to 65 s (26 atoms, 140 k-points, 9 steps) on 16 vCPUs (AMD EPYC), summing to 2.6 min.", "r²SCAN single point with band energies, 2 runs (26 atoms, 270 k-points, spin-polarised): 55 s (bands at 29 k-points) and 2.0 min (bands at 370 k-points) on 16 vCPUs (AMD EPYC).", "Together these used 3.1 vCPU-hours."]}}